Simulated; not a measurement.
{"formula": "HgMn3Cl8", "space_group": "R-3m", "property": "magnetic ground state among collinear orders", "method": {"name": "r²SCAN+U+rVV10 (U = 1.7 eV on Mn)", "program": "dft", "known_error": "On oxides and halides with a U in our tests, it told rightly whether a magnet has a net moment or is an antiferromagnet in 158 of 184, missed measured ordered moments by 0.3 μB on average, and gave an order to 10 of 11 that really have none. Its competing phases and elements may have used any of our builds. Put on one zero, their energies agreed within 0.13 meV per atom in nine of ten, but about one magnetic run in fifty ended in another state."}, "notes": ["The moments are spins alone, and a site's is that within a sphere whose radius is about 0.4 of its atom's shortest bond.", "A label such as Cl2 counts that element's sites, in the structure's order.", "The values with spin–orbit coupling rest on a further run, with no atom moved and the spins started along c. All the others leave it out.", "In our tests on five chlorides and bromides, the gap in r²SCAN with a U was up to 1.5 eV too narrow."], "caution": "Some of these results are doubtful; see the notes after them.", "values": {"magnetic_order": "antiferromagnetic", "kind_of_order_is_decided_in_this_method": false, "net_moment_μB_per_formula_unit": 0.0, "site_moments_μB": {"Mn": [4.51, -4.51], "Cl2": [0.05, -0.05], "Cl1": [0.07, -0.07]}, "with_spin_orbit": {"sizes_of_spin_moments_μB": {"Mn": 4.51}}, "without_it_on_the_same_k_points": {"sizes_of_spin_moments_μB": {"Mn": 4.51}}, "list_of_orders": [{"order": "the ground state's order (spins opposed in none of the Mn–Mn pairs at 3.75 Å, all at 6.20 Å and none at 6.49 Å)", "energy_meV_per_magnetic_atom": -0.5}, {"order": "parallel spins", "energy_meV_per_magnetic_atom": 0}, {"order": "spins opposed in 1/3 of the Mn–Mn pairs at 3.75 Å, 1/3 at 6.20 Å and 2/3 at 6.49 Å", "energy_meV_per_magnetic_atom": 0.4}, {"order": "spins opposed in 2/3 of the Mn–Mn pairs at 3.75 Å, 1/3 at 6.20 Å and 1/3 at 6.49 Å", "energy_meV_per_magnetic_atom": 1.7}]}, "structure": {"cell": {"a": 7.497, "c": 17.432}, "sites": [["Hg", "3a", 0, 0, 0], ["Mn", "9e", 0.5, 0, 0], ["Cl", "6c", 0, 0, 0.2538], ["Cl", "18h", 0.1595, 0.8405, 0.5855]], "relaxed_in": "r²SCAN+U+rVV10 (U = 1.7 eV on Mn)", "starting_structure": "a calculated one from the Alexandria database"}, "ground_state": {"method": "r²SCAN+U+rVV10", "program": "dft", "energy_above_hull_meV_per_atom": 15}, "notes_on_the_results": {"notes": ["By their coarse meshes of k-points, the list's energies can be several meV off.", "The crystal's relaxation began in space group C2/m with 12 atoms in the primitive cell, and ended within 0.03 Å of the higher symmetry of space group R-3m.", "The magnetic order is undecided, since the lowest states are too close to rank with confidence. One of them has a net moment of 15.0 μB per formula unit, and the values are for another. Spins are parallel out to 3.75 Å, and opposed in all of the Mn–Mn pairs at 6.20 Å and in none at 6.49 Å. The spins form alternating (001) layers, 5.8 Å apart.", "This is the lowest state found from 12 collinear starts. The list's distances and energies, per Mn, are from rougher runs with fewer k-points, on the structure relaxed from parallel spins. With the two compared states relaxed and with the full k-points, this state lies 0.5 meV per Mn below parallel spins. The gap depends on the order: in r²SCAN+U+rVV10 and on the same k-points, another state, with a net moment of 15.0 μB per formula unit, has a gap that is 0.09 eV narrower. In the rougher runs, an opposed order at +0.4 meV per Mn has a gap in r²SCAN+U+rVV10 that is 0.15 eV wider than parallel spins'. The list leaves out further states, from +1.9 up."]}}